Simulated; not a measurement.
{"formula": "Sr3FeN3", "space_group": "P6_3/m", "property": "magnetic ground state among collinear orders", "method": {"name": "r²SCAN", "program": "dft", "known_error": "On metals of V to Ni other than oxides and halides in our tests, it told rightly whether a magnet has a net moment or is an antiferromagnet in 82 of 96, made strong magnets' net moments 14% too large on average, and gave moments to 13 of 22 that have no magnetic order. Its competing phases and elements may have used one too. Put on one zero, their energies agreed within 0.13 meV per atom in nine of ten, but about one magnetic run in fifty ended in another state."}, "notes": ["The moments are spins alone, and a site's is that within a sphere whose radius is about 0.4 of its atom's shortest bond.", "r²SCAN can give a metal moments that are too large, or that the real one lacks, and can choose the wrong order."], "caution": "Some of these results are doubtful; see the notes after them.", "structure": {"cell": {"a": 7.612, "c": 5.284}, "sites": [["Sr", "6h", 0.3602, 0.0848, 0.25], ["Fe", "2c", "1/3", "2/3", 0.25], ["N", "6h", 0.1171, 0.6887, 0.25]], "relaxed_in": "r²SCAN", "starting_structure": "a calculated one from the Materials Project"}, "values": {"magnetic_order": "antiferromagnetic", "kind_of_order_is_decided_in_this_method": true, "net_moment_μB_per_formula_unit": 0.0, "site_moments_μB": {"Fe": [1.69, -1.69], "N": [0.05, -0.05]}, "list_of_orders": [{"order": "the ground state's order (spins opposed in all of the Fe–Fe pairs at 5.13 Å)", "energy_meV_per_magnetic_atom": -59}, {"order": "spins opposed in half of the Fe–Fe pairs at 5.13 Å", "energy_meV_per_magnetic_atom": -27}, {"order": "spins opposed in 1/3 of the Fe–Fe pairs at 5.13 Å", "energy_meV_per_magnetic_atom": -26}, {"order": "spins opposed in 2/3 of the Fe–Fe pairs at 5.13 Å", "energy_meV_per_magnetic_atom": -12.7}, {"order": "parallel spins", "energy_meV_per_magnetic_atom": 0}]}, "ground_state": {"method": "r²SCAN", "program": "dft", "energy_above_hull_meV_per_atom": 0}, "notes_on_the_results": {"notes": ["By their coarse meshes of k-points, the list's energies can be several meV off.", "Spins are opposed in all of the Fe–Fe pairs at 5.13 Å and in none at 5.28 Å. The spins form alternating (001) layers, 2.6 Å apart.", "This is the lowest state found from ten collinear starts. The list's distances and energies, per Fe, are from rougher runs with fewer k-points, on the structure relaxed from parallel spins. With the two compared states relaxed and with the full k-points, this state lies 62 meV per Fe below parallel spins. The list leaves out the state without moments, which lies at +883.", "The ground state's bands, in r²SCAN, touch or overlap only slightly, and that functional can close a real gap."]}}